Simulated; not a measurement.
{"formula": "YMnC2", "space_group": "Cmcm", "property": "magnetic moments under pressure", "method": {"name": "r²SCAN, from cells of slightly less and more volume with the shape and atoms relaxed, at 0 K", "program": "dft", "known_error": "In our tests of r²SCAN on three strongly magnetic metals, the net moment's fall with pressure was within 12% of the measured one in two of them, but three times too small in YFe₂, and in 29 crystals whose d ln m/d ln V was 1 or more, another meta-GGA found no magnetic order in half, and typically differed by a factor of two in the rest."}, "notes": ["The remaining notes are on the crystal's structure and ground state.", "r²SCAN can give a metal moments that are too large, or that the real one lacks, and can choose the wrong order."], "caution": "The crystal's structure or ground state is in some doubt; see the notes after the results.", "values": {"log_moment_slope_with_log_volume": 0.99, "hydrostatic_bulk_modulus_GPa": 169}, "structure": {"cell": {"a": 4.267, "b": 9.374, "c": 4.854}, "sites": [["Y", "4c", 0, 0.3185, 0.25], ["Mn", "4a", 0, 0, 0], ["C", "8g", 0.1652, 0.5842, 0.25]], "relaxed_in": "r²SCAN", "starting_structure": "a calculated one from the Alexandria database"}, "ground_state": {"method": "r²SCAN", "program": "dft", "energy_above_hull_meV_per_atom": 10, "magnetic_order": "ferromagnetic"}, "notes_on_the_results": {"notes": ["With 2% less and more volume (steps of 0.02 in ln V), and the shape and atoms relaxed, in the same magnetic order, the pressure changes by +3.53 and −3.22 GPa, which is a bulk modulus of 169 GPa. Each 1% of volume changes a by 0.22%, b by 0.44% and c by 0.34%.", "The integral of the spin density's size, which is 0.65 μB per atom, changes by −1.96% when squeezed and by +2.02% when stretched, so d ln m/d ln V is 0.99. The net moment changes by −0.010 and +0.009 μB per formula unit.", "The remaining notes are on the crystal's structure and ground state.", "The crystal lies 10 meV per atom above another structure of this formula, one built by analogy with a form of YNiC₂, in space group Amm2."]}, "run_times": {"this_property": ["r²SCAN relaxation in a fixed cell, 6 runs (8 atoms, 960 k-points, spin-polarised): from 15 s (3 steps) to 23 s (4 steps) on 16 vCPUs (AMD EPYC), summing to 1.9 min."]}}